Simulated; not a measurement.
{"formula": "Al2O3", "space_group": "Pm", "property": "band gap", "method": {"name": "HSE06, without phonons or spin–orbit coupling, but for the values that name the coupling", "program": "dft"}, "notes": ["Coordinates of k are in the reciprocal axes of the conventional cell."], "values": {"band_gap_eV": 6.27, "gap_type": "indirect", "valence_top_at": "zone-boundary point k = (0, 0, 0.5)", "conduction_bottom_at": "Γ", "least_direct_gap_eV": 6.33, "least_direct_gap_at": "Γ", "band_gap_with_spin_orbit_eV": 6.27}, "measured": ["Measured on Al2O3 (hR10, R-3c): band gap 8.7 eV (ceramic, >99% purity).", "Measured on Al2O3 (α, R-3c): band gap 8.8 eV (300 K).", "Measured on Al2O3 (phase not stated): band gap 8.9 eV.", "Measured on Al2O3 (α (corundum), R-3c): band gap 9.0 eV (approximate value).", "Measured on Al2O3 (phase not stated): band gap 8.8 eV (approximate)."], "structure": {"cell": {"a": 7.203, "b": 3.043, "c": 7.588, "beta": 90.66}, "sites": [["Al", "1a", 0, 0, 0], ["Al", "1a", 0.0011, 0, 0.3859], ["Al", "1a", 0.3799, 0, 0.1026], ["Al", "1a", 0.4267, 0, 0.5447], ["Al", "1b", 0.2023, 0.5, 0.7536], ["Al", "1b", 0.6871, 0.5, 0.2425], ["O", "1a", 0.1555, 0, 0.2026], ["O", "1a", 0.1674, 0, 0.5714], ["O", "1a", 0.2551, 0, 0.8905], ["O", "1a", 0.5385, 0, 0.345], ["O", "1a", 0.8093, 0, 0.1482], ["O", "1b", 0.4433, 0.5, 0.6536], ["O", "1b", 0.4964, 0.5, 0.0806], ["O", "1b", 0.8783, 0.5, 0.416], ["O", "1b", 0.9797, 0.5, 0.8769]], "relaxed_in": "r²SCAN", "starting_structure": "a calculated one from the Alexandria database"}, "ground_state": {"method": "r²SCAN", "program": "dft", "energy_above_hull_meV_per_atom": 114, "band_gap_eV": 5.21, "magnetic_order": "none"}, "notes_on_the_results": {"notes": ["Spin–orbit coupling doesn't change the gap in r²SCAN on this structure, and so is taken not to change HSE06's.", "The remaining notes are on the crystal's structure and ground state.", "The crystal lies 114 meV per atom above another structure of this formula, a measured one (COD 2300448) in space group R-3c."], "on_the_method": {"known_error": "In our tests on 19 crystals other than halides to which it gave over 6 eV, HSE06 missed the measured gap, mostly an edge of absorption, by 0.65 eV on average, and was usually too narrow."}}, "run_times": {"this_property": ["HSE06 single point with band energies (15 atoms, 36 k-points, bands at 3 k-points): 19 s on 16 vCPUs (Intel Xeon).", "r²SCAN+SOC single point with band energies (15 atoms, 60 k-points, with a search for the band edges over many further k-points): 12 s on 16 vCPUs (AMD EPYC).", "Together these used 8.3 vCPU-minutes.", "Of these, the runs added for a study of the band edges with spin–orbit coupling (methods run: r²SCAN+SOC) used 3.2 vCPU-minutes.", "A calculation may also rest on runs that weren't added for it."]}}